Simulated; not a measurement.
{"formula": "PaUO4", "space_group": "P4/mmm", "property": "band gap", "method": {"name": "HSE06, without phonons or spin–orbit coupling", "program": "dft", "known_error": "In our tests on four magnetic dioxides of actinides, HSE06 missed the measured gap by 0.3 eV on average."}, "notes": ["The least direct gap is taken within one spin.", "HSE06 with spin–orbit coupling isn't set up here for magnets.", "Spin–orbit coupling, which is left out, splits a partly filled f shell, and may change this gap markedly.", "The remaining notes are on the crystal's structure and ground state.", "Few compounds of Pa have been made, so a missing competing phase is likelier than usual.", "A partly filled 5f shell has several states in r²SCAN, and a calculation can end in one that is up to 0.1 eV per atom above the lowest, with another gap and another ranking of the magnetic orders.", "The ground state's moments on protactinium and uranium are the spins alone, without the orbital moments that spin–orbit coupling brings. The real moments on protactinium and uranium, and their order, may be quite different, or they may vanish.", "r²SCAN+U can choose the wrong magnetic order, or give one to a crystal that really has none."], "caution": "Some of these results are doubtful; see the notes after them.", "structure": {"cell": {"a": 3.869, "c": 5.497}, "sites": [["Pa", "1a", 0, 0, 0], ["U", "1d", 0.5, 0.5, 0.5], ["O", "4i", 0, 0.5, 0.2379]], "relaxed_in": "r²SCAN+U (U = 1 eV on uranium)", "starting_structure": "a guess, made by putting other elements into another crystal's structure, and relaxing or resizing it with learned potentials"}, "values": {"band_gap_eV": 0.12, "gap_type": "indirect", "valence_top_at": "Z", "conduction_bottom_at": "X", "least_direct_gap_eV": 0.39, "least_direct_gap_at": "Z", "band_gap_with_spin_orbit_eV": null, "sizes_of_the_largest_moments_within_atomic_spheres_μB": {"U": 1.87, "Pa": 0.66}}, "ground_state": {"method": "r²SCAN+U", "program": "dft", "energy_above_hull_meV_per_atom": 0, "band_gap_eV": 0.0, "band_gap_with_spin_orbit_eV": 0.0, "magnetic_order": "ferromagnetic"}, "notes_on_the_results": {"notes": ["Both edges belong to the majority spin.", "HSE06's state is the lower of two that were found with the d or f orbitals filled differently, by 6 meV per atom.", "The remaining notes are on the crystal's structure and ground state.", "An order of the f orbitals strains the crystal by up to 0.2%, which is averaged out in the structure that is given.", "r²SCAN puts the filled 5f levels of protactinium too high and the empty ones too low, which can close a gap, and then makes its magnetic order unreliable. Such salts are usually insulators, so the real crystal may well have a gap.", "Spin–orbit coupling takes the ground state's density of states at the Fermi level from 0.14 to 0.19 per eV per atom."]}, "run_times": {"this_property": ["HSE06 single point with band energies, 3 runs (6 atoms, 245 k-points, spin-polarised): from 6.5 min (bands at 10 k-points) to 8.9 min (bands at 17 k-points) on 16 vCPUs (Intel Xeon), summing to 23 min.", "PBEsol+U single point, 2 runs (6 atoms, 32 k-points, spin-polarised): 8 to 9 s each on 4 vCPUs (Intel Xeon).", "PBEsol+U search for the lowest filling of the orbitals (6 atoms, 32 k-points, spin-polarised, light settings): 85 s on 4 vCPUs (Intel Xeon).", "Together these used 6.3 vCPU-hours."]}}